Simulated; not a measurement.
{"fragment": "Ta(HF)NF", "formula": "TaHNF2", "face": "ε-TaN(10-11)", "about": "Part of a network of reactions for the thermal atomic layer deposition of TaN on itself. The slab was cut from the crystal at rev-vdW-DF2's lattice (a = 5.210, c = 2.913 Å), and is 9.2 Å thick, with its lowest 58% of atoms held and N outermost. In rev-vdW-DF2 it had the lowest surface energy of 12 endings with the film's own formula, of 4 low-index faces that aren't polar, each in its smallest cell. In rev-vdW-DF2's tests of this slab with Cl, CO and an adatom, a finer k-mesh than the energies' moved an energy of adsorption by up to 0.02 eV (0.7%), a wider cell (where the site was the same) by 0.006 eV (0.3%), and more held layers by 0.03 eV (1.1%), where the percentages are of those energies' mean size. Vibrations are taken on a rigid slab, so by the reduced mass the stretch of a bond to one of its N, other than H's, can be a quarter or more too low. The film is taken to be this form of the crystal, though it may grow in another, or be amorphous.", "method": "Plane-wave PAW DFT. rev-vdW-DF2 made the structures and vibrations, from starts that learned potentials proposed, and r²SCAN+rVV10, optB88-vdW and RPBE are single points on those structures. optB88-vdW is close kin to rev-vdW-DF2, so their agreement shows little, and RPBE has no dispersion, so it binds large fragments too weakly. A star marks what is adsorbed. Each fragment is alone in its cell on a clean face, where a film that grows is crowded and rough. Energies are electronic, with no zero-point energy unless they say so. The slab is Ta48N48, with its lowest 56 atoms held, in a cell of 1.12 nm² by 25 Å, with a dipole correction. Its k-mesh is 2×2 shifted for structures and 3×3 shifted for energies, which are extrapolated from a Gaussian smearing of 0.2 eV. Each energy had a search for lower electronic states. rev-vdW-DF2's also tested for a magnet, and the other methods have spin only where it found one. Free molecules and solids were relaxed in rev-vdW-DF2 too, in cells and meshes of their own, and each method has one cutoff for them and the slab. Atoms count as bonded within 1.22 times the sum of their covalent radii plus 0.1 Å, and hollows of different stacking aren't told apart. Wavenumbers are with the slab held still, so by the reduced mass the stretch of a bond to one of its atoms is too low, by up to about half where that atom is much the lighter.", "search": "The learned potential PET-MAD relaxed 112 starts, which were made by docking it at random sites. It then tried 64 changes to the lowest. Another learned potential relaxed 144 more starts. DFT relaxed 5 of the proposed structures.", "known_errors": ["Against 9 binding energies of H, O and small molecules on Ru, Rh and Ir, derived from measurements, the mean absolute error was 0.33 eV (29% of the mean size) in rev-vdW-DF2, 0.49 (43%) in r²SCAN+rVV10, 0.33 (29%) in optB88-vdW and 0.29 (25%) in RPBE. In rev-vdW-DF2, all of them were too strong. RPBE's error is mostly that of NH₃ and two alkanes, which it binds too weakly or not at all. In rev-vdW-DF2, 7 differences between them of over 0.2 eV (0.61 on average) were 25% off, and 100% had the right sign. So rev-vdW-DF2 missed our pass mark (0.2 eV and 25%, with differences under 50% off and 85% right in sign). Trends between faces are barely tested. No measured case had a halogen, a precursor or a large ligand, or was on Mo or a compound.", "In all 26 whole reactions that were checked against tabulated enthalpies (of metal halides, carbonyls and RuO₄), all four methods put the way from the gaseous precursor to the film too far uphill, by a mean 1.6 to 1.9 eV a molecule (47% to 57% of the mean size). Their spread doesn't show this error, and how it's shared among the steps is unknown.", "A random 75 early fragments were searched again, about three times as hard and from another seed. In rev-vdW-DF2 that found a state over 0.1 eV lower (3% of a mean formation energy) in 6 of them, by at most 0.8 eV. The larger ones among them had had about 50 to 65 starts on PET-MAD, where later ones have 112."], "first_starts_that_became_something_else_on_PET-MAD": {"TaNF2* + H*": 47, "Ta(NH)F2*": 16, "TaHNF2*": 7, "TaNF* + HF*": 4, "others": 4}, "formation_energy_eV": {"reaction": "Ta(solid) + 2 HF(g) + NH3(g) → Ta(HF)NF* + 2 H2(g)", "rev-vdW-DF2": -3.68, "r²SCAN+rVV10": -3.95, "optB88-vdW": -3.92, "RPBE": -2.75, "range": "1.20 eV, 34% of their mean size (0.27 eV without RPBE)", "signs": "agree"}, "in_rev-vdW-DF2": {"bonded": "Ta to 2 N and 4 Ta; N to 2 Ta", "bonds_to_the_slab_Å": {"Ta1–N(s)": [1.97, 2.12], "Ta1–Ta(s)": [2.89, 3.01, 3.03, 3.58], "N5–Ta(s)": [2.12, 2.23]}, "own_bonds_Å": {"Ta1–F2": 2.39, "F2–H3": 1.02, "Ta1–F4": 1.9, "Ta1–N5": 1.9}, "bader_charge_e": -0.01, "bader_charges_e": {"Ta1": 2.31, "F2": -0.74, "H3": 0.49, "F4": -0.67, "N5": -1.4}, "work_function_eV": {"clean": 4.28, "with_it": 4.8}, "d_band_centre_of_the_bonded_atoms_when_clean_eV": 0.95, "largest_move_of_a_slab_atom_Å": 0.19, "wavenumbers_cm-1": "58 77 107 141 155 176 185 202 343 481 528 624 675 726 2208", "poses_and_their_eV_above_it_on_the_structures_mesh": [["Ta to 2 N and 4 Ta; N to 2 Ta", 0.0], ["Ta to 2 N and 4 Ta; N to 2 Ta", 0.22], ["Ta to 2 N and 4 Ta; N to 2 Ta", 0.23], ["Ta to 1 N and 3 Ta; N to 2 Ta", 0.6]], "structure_Å": "Ta1 0.00 0.00 1.10; F2 1.24 1.88 1.89; H3 1.66 2.49 1.18; F4 -0.56 0.12 2.91; N5 1.49 -1.13 0.77; Ta(s) -1.64 0.36 -1.26; Ta(s) 0.42 -2.33 -0.77; Ta(s) 0.32 2.97 -0.89; N(s) 0.44 0.93 -0.75; Ta(s) 2.57 0.20 -0.49; N(s) -1.21 -1.24 0.16"}, "run_times": ["a search for a fragment's poses with the learned potential PET-MAD (101 atoms): 923 s on 16 vCPUs (Intel Xeon).", "relaxations with a learned potential, and not DFT (101 atoms): 28 s on one shared H100.", "rev-vdW-DF2 relaxation of a slab, 6 runs (96 to 101 atoms): 72 to 785 s each on 16 vCPUs (AMD EPYC, Intel Xeon).", "rev-vdW-DF2 single point on a slab, with a search for lower electronic states, 3 runs (96 to 101 atoms): 51 to 1,028 s each on 16 vCPUs (AMD EPYC, Intel Xeon).", "r²SCAN+rVV10 single point on a slab, with a search for lower electronic states, 2 runs (96 to 101 atoms): 334 to 514 s each on 16 vCPUs (Intel Xeon).", "optB88-vdW single point on a slab, with a search for lower electronic states, 2 runs (96 to 101 atoms): 78 to 114 s each on 16 vCPUs (AMD EPYC).", "RPBE single point on a slab, with a search for lower electronic states, 2 runs (96 to 101 atoms): 71 to 153 s each on 16 vCPUs (AMD EPYC, Intel Xeon).", "rev-vdW-DF2 force constants of an adsorbate by finite differences in the DFT code (101 atoms): 637 s on 16 vCPUs (AMD EPYC)."]}